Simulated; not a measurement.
{"formula": "Mg2I3Br", "space_group": "C2/m", "property": "Bader charges", "method": {"name": "r²SCAN+rVV10, with Bader's analysis of the density", "program": "our DFT code", "known_error": "In our tests on over 100 crystals, our DFT code's and VASP's mean charges of an element differed by 0.01 e in the median, and by about 0.3 e at most, in perchlorates, where our DFT code's match a calculation with all the electrons."}, "notes": ["A Bader charge is not an oxidation state: in a salt it's usually smaller, and in an alloy it also counts how the atoms share the space.", "Our own script averages the atoms' charges, and gives any maximum of the density on a bond between two like atoms of a non-metal or metalloid to those atoms.", "The values leave out spin–orbit coupling.", "The remaining notes are on the crystal's structure and ground state.", "The gap of a halide in r²SCAN+rVV10 is typically 25 to 35% too narrow, by our tests.", "With spin–orbit coupling a gap in r²SCAN+rVV10 is usually too narrow, so it needn't be nearer the real one than the gap without."], "structure": {"cell": {"a": 17.895, "b": 4.087, "c": 14.067, "beta": 129.88}, "sites": [["Mg", "4i", 0.2497, 0, 0.1271], ["Mg", "4i", 0.2506, 0, 0.6283], ["I", "4i", 0.1242, 0, 0.1892], ["I", "4i", 0.3729, 0, 0.5537], ["I", "4i", 0.3733, 0, 0.0638], ["Br", "4i", 0.1483, 0, 0.7089]], "relaxed_in": "r²SCAN+rVV10", "starting_structure": "a calculated one from the Alexandria database"}, "values": {"mean_charges_e": {"Mg": 1.69, "I": -0.83, "Br": -0.88}, "mean_basin_volumes_Å3": {"Mg": 6.3, "I": 47.6, "Br": 40.2}}, "ground_state": {"method": "r²SCAN+rVV10", "program": "our DFT code", "energy_above_hull_meV_per_atom": 12, "magnetic_order": "none"}, "run_times": {"this_property": ["Our DFT code, r²SCAN+rVV10 single point with Bader charges (12 atoms, 108 k-points): 20 s on 16 vCPUs (Intel Xeon)."]}}